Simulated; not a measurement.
{"film": "amorphous Ga–Zn oxide (Ga:Zn = 5:1)", "defect": "one H in an oxygen vacancy", "method": "Plane-wave PAW DFT in VASP 6.6.1, with the potentials In_d, Ga_d_GW, Zn, O and H, at 450 eV, in a periodic amorphous cell of about 72 metal atoms, made self-consistent at the one k-point (¼, ¼, ¼). Each run begins with a rough one in PBEsol, which in a charged cell gives a BRMIX warning, as it starts from neutral atoms. Every run is a single point at a structure that r²SCAN relaxed in our DFT code, in a cell that a learned potential had quenched. A defect's structure is a minimum from a search about one site. It needn't be the lowest there, nor its charge the stable one. The cell has one defect for about 100 O, and a uniform background cancels any charge. Its O are matched to the perfect film's by the least movement, which also names any vacant site, and a distance from the defect is from the nearest of that site and its H. r²SCAN and LAK are meta-GGAs, and HSE06 is a screened hybrid. A quadrupole coupling, as NMR sees it, is C_Q = eQV_zz/h, where V_zz is the largest principal value in size of the electric field gradient at the nucleus, with the atoms at rest and no spin. η is that tensor's asymmetry, from 0 to 1, and near 1 the sign of C_Q means little. Q is 2.85783 for ²H, −25.58 for ¹⁷O, 772 for ¹¹⁵In, 107 for ⁷¹Ga and 122 for ⁶⁷Zn, in mb (Pyykkö, Mol. Phys. 116, 1328, 2018), the last good to 8%. The cores are frozen, so their polarisation is left out. The atoms described are any H, any hydroxyl's O, the nearest metal to any H on metal and, where electrons are trapped, the nearby metal or pair of metals whose spheres gain most s electrons in r²SCAN. Beside an H, those must also match the metals that hold the electrons in our DFT code. If that leaves no O or no metal, the most changed one is added, which is that within 4 Å whose 1s level the defect moves most, up or down. In, Ga and Zn count as bonded to O within 2.65, 2.35 and 2.5 Å, and to H within 2.45, 2.2 and 2.25, and H to O within 1.3.", "film's_making": "The film is modelled by 8 cubic, periodic and stoichiometric cells of 174 atoms, with no surface and no hydrogen of their own. A learned potential cooled each from a melt, at 10 K/ps from 1,900 to 700 K, at no pressure. r²SCAN relaxed the cells to zero pressure, though a cube keeps a shear stress of about 1 GPa, and aged them: it put a vacancy (neutral, and +2) or a proton at each O, or a hydride beside each metal atom, relaxed, undid that and relaxed again, and kept any form that was over 0.04 eV lower with no O–O or metal–metal bond. A wider search can still find lower ones. A sputtered or ALD film isn't made so, and its structure may differ.", "known_errors": "Against PySCF's r²SCAN with all electrons in 11 small molecules, the gradients at In, Ga and Zn were on average 10 to 12% too small with the usual potentials, and 2 to 4% with semicore ones, which free the next s and p shells. With either they were about 4% too small at O, and 3% too large at H. In four cells of amorphous InGaZnO₄, semicore potentials raised In's by 10%, Ga's by 9% and Zn's by 4%. No value here is corrected for that. In five defects' cells with the usual potentials, a cutoff of 600 eV or four k-points moved an element's in r²SCAN by under 1% on average. No larger cell was tried, and no second code has repeated a film.", "lab_check": "Against seven measured couplings of Zn, Ga and O in crystalline oxides and hydroxides, r²SCAN's median miss was 20%, which misses our bar of 15%, LAK's 20% and HSE06's 18%. r²SCAN's were 20 to 26% too small at three Ga, 43% at the one Zn, and up to 17% too large at three O. With semicore potentials, which we tried afterwards, its median miss was 18%. We found none at In or H, or in a film.", "series": "Quadrupole couplings: single H atoms in oxygen vacancies in amorphous Ga–Zn oxide (Ga:Zn = 5:1)", "cell": {"name": "cell 8, site 133", "atoms_with_no_defect": "Ga60 Zn12 O102", "side_Å": 12.8, "film's_density_g/cm³": 5.2}, "charge": "−1", "hydrogen_is": "H on metal", "metals_about_the_vacant_site_in_the_perfect_film": "Ga3", "atoms_within_4_Å_of_the_defect_or_described_below,_by_their_numbers_in_this_cell,_xyz_in_Å": "the vacant site: 0.25 0.39 -0.97; H 173: 0.00 0.00 0.00; Ga 25: -1.45 -0.52 0.10; Ga 51: 1.79 -0.08 -1.03; Ga 37: 0.38 1.97 -1.69; O 139: -2.08 1.17 0.90; O 171: -1.23 -1.64 1.67; O 93: 2.57 -0.03 0.74; O 141: -1.49 2.00 -2.24; O 106: -1.07 -2.36 -0.84; O 78: 1.73 -2.03 -1.02; O 153: 0.06 3.16 -0.25; Ga 23: -0.78 2.47 1.24; O 116: -2.95 -0.56 -1.02; O 94: 0.80 2.17 2.19; Ga 2: -0.68 -0.63 3.10; Ga 43: 2.40 1.64 1.46; O 167: 3.46 0.32 -1.86; Ga 20: 0.30 -2.75 -2.09; O 170: 2.77 2.57 -0.08; Ga 13: -0.86 -3.27 0.79; O 75: 1.37 3.10 -2.93; O 172: 0.96 0.01 3.45; Zn 70: -2.93 0.81 -2.57; O 122: 0.63 -1.92 -3.77; O 154: 2.23 0.75 -4.36", "about_this_form": ["Its H is bonded as at charge +1, and metals nearby trap the two further electrons. Except in Ga-rich films with no In, such forms nearly always lie over their site's form at +1 in HSE06, even with the Fermi level at the conduction edge."], "nuclei": [{"nucleus": "²H of atom 173", "is": "an H on metal", "neighbours_(and_how_many_O_each_metal_has)": "Ga at 1.54 Å (4 O), Ga at 2.07 Å (3 O); nearest O at 2.55 and 2.64 Å", "C_Q_MHz": {"r²SCAN": 0.089, "LAK": 0.092, "HSE06": 0.09}, "η": {"r²SCAN": 0.11, "LAK": 0.12, "HSE06": 0.11}}, {"nucleus": "¹⁷O of atom 139", "is": "the most changed O within 4 Å", "neighbours_(and_how_many_O_each_metal_has)": "Ga at 1.87 Å (4 O), Ga at 1.95 Å (5 O), Ga at 1.98 Å (4 O)", "from_the_defect_Å": 2.55, "in_the_perfect_film": "Ga at 1.87 Å (4 O), Ga at 1.95 Å (5 O), Ga at 2.02 Å (5 O)", "moved_from_there_Å": 0.16, "in_the_perfect_film_in_r²SCAN": {"C_Q_MHz": 6.4, "η": 0.21}, "C_Q_MHz": {"r²SCAN": 5.65, "LAK": 5.36, "HSE06": 5.78}, "η": {"r²SCAN": 0.71, "LAK": 0.71, "HSE06": 0.7}}, {"nucleus": "⁷¹Ga of atom 25", "is": "the nearest metal to an H on metal", "neighbours": "O at 1.87, 1.93, 1.98 and 2.10 Å; H at 1.54 Å; nearest metal Ga at 2.89 Å", "from_the_defect_Å": 1.54, "in_the_perfect_film": "O at 1.88, 1.92, 1.93, 1.95 and 2.03 Å; nearest metal Ga at 2.94 Å", "moved_from_there_Å": 0.31, "in_the_perfect_film_in_r²SCAN": {"C_Q_MHz": 7.5, "η": 0.41}, "C_Q_MHz": {"r²SCAN": -26.3, "LAK": -26.6, "HSE06": -27.0}, "η": {"r²SCAN": 0.3, "LAK": 0.3, "HSE06": 0.29}}, {"nucleus": "⁷¹Ga of atom 37", "is": "a metal with a share of the trapped electrons", "neighbours": "O at 1.90, 1.95 and 1.96 Å; nearest metal Ga at 2.57 Å", "from_the_defect_Å": 1.74, "in_the_perfect_film": "O at 1.85, 1.86, 1.87 and 1.92 Å; nearest metal Zn at 2.99 Å", "moved_from_there_Å": 0.38, "s_electrons_gained_in_r²SCAN": 0.12, "in_the_perfect_film_in_r²SCAN": {"C_Q_MHz": 9.8, "η": 0.61}, "C_Q_MHz": {"r²SCAN": -20.5, "LAK": -21.9, "HSE06": -21.2}, "η": {"r²SCAN": 0.33, "LAK": 0.31, "HSE06": 0.31}}, {"nucleus": "⁷¹Ga of atom 51", "is": "a metal with a share of the trapped electrons", "neighbours": "O at 1.90, 1.94 and 1.95 Å; H at 2.07 Å; nearest metal Ga at 2.57 Å", "from_the_defect_Å": 1.61, "in_the_perfect_film": "O at 1.83, 1.85, 1.86 and 1.89 Å; nearest metal Ga at 3.03 Å", "moved_from_there_Å": 0.46, "s_electrons_gained_in_r²SCAN": 0.09, "in_the_perfect_film_in_r²SCAN": {"C_Q_MHz": -8.0, "η": 0.48}, "C_Q_MHz": {"r²SCAN": -20.8, "LAK": -22.4, "HSE06": -21.9}, "η": {"r²SCAN": 0.85, "LAK": 0.78, "HSE06": 0.8}}], "other_atoms_within_4_Å": {"columns": "the atom (and its neighbours), its distance from the defect in Å, C_Q in MHz in the perfect film in r²SCAN, the same here in r²SCAN, LAK and HSE06, and η here in r²SCAN", "rows": ["O 171 (Ga3) 2.64 5.50 5.46 5.11 5.65 0.42", "O 93 (Ga3) 2.68 5.60 6.11 5.75 6.25 0.04", "O 141 (Ga2Zn) 2.69 6.20 6.58 6.21 6.72 0.49", "O 106 (Ga3Zn) 2.72 3.97 3.52 3.39 3.64 0.70", "O 78 (Ga3) 2.83 5.93 6.12 5.73 6.32 0.51", "O 153 (Ga2Zn) 2.87 5.32 5.82 5.58 5.94 0.45", "Ga 23 (4 O) 2.87 16.2 22.2 22.3 23.0 0.40", "O 116 (Ga2Zn2) 3.17 -3.07 -2.70 -2.58 -2.85 0.95", "O 94 (Ga3) 3.19 5.43 5.58 5.28 5.75 0.13", "Ga 2 (4 O) 3.23 21.0 -20.8 -20.8 -21.7 0.95", "Ga 43 (4 O) 3.25 -18.6 -18.9 -18.9 -19.5 0.97", "O 167 (Ga4) 3.33 -3.70 -2.37 -2.23 -2.44 0.70", "Ga 20 (4 O) 3.34 17.7 16.7 16.9 17.1 0.77", "O 170 (Ga2Zn) 3.45 2.98 -4.57 -4.39 -4.70 0.97", "Ga 13 (4 O) 3.48 20.9 18.5 18.6 19.1 0.44", "O 75 (Ga3) 3.52 5.99 6.02 5.77 6.17 0.51", "O 172 (Ga3) 3.58 -4.26 -4.65 -4.46 -4.75 0.62", "Zn 70 (4 O) 3.58 -26.3 -26.0 -26.2 -27.4 0.48", "O 122 (Ga3) 3.65 5.81 5.80 5.35 6.04 0.42", "O 154 (Ga3) 3.94 5.97 6.03 5.70 6.19 0.15"]}, "run_times": ["r²SCAN ground state, with core levels and field gradients, in VASP, 2 runs (174 atoms): 587 to 838 s each on 16 vCPUs (AMD EPYC, Intel Xeon).", "LAK ground state, with core levels and field gradients, in VASP (174 atoms): 1,247 s on 16 vCPUs (AMD EPYC).", "HSE06 ground state, with core levels and field gradients, in VASP (174 atoms): 3,421 s on 16 vCPUs (AMD EPYC)."]}